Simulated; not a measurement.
{"formula": "Sr2Ca6Pt", "space_group": "Fm-3m", "property": "orbital make-up of the electronic states", "method": {"name": "r²SCAN, with Löwdin's projections of the states", "program": "our DFT code", "known_error": "In our tests on 61 crystals, our DFT code and VASP agreed within 0.05 eV on a centre and 1 point on a share nine times in ten, but another choice of orbitals often changes a share by 10 to 60% of itself, and typically moves a centre by 0.1 eV, or by 0.3 for an early metal's d and 0.7 for a metal's p."}, "notes": ["Our DFT code projects the states on free atoms' orbitals, made orthogonal by Löwdin's method, and our own script averages over energy, so counts and shares are approximate.", "A shell's centre is the mean energy of the middle 80% of its filled states, over all its element's atoms, and its marks are the means around their 10% and 90% points. Its count includes its share of the bonds, so a formally empty shell has one too.", "Energies are from the Fermi level, and states are counted down to −12 eV. A shell may have gaps between its marks, so its centre is a mean and needn't be a level. Weight in a distant band can pull a mark far out, and the centre too.", "Densities of states are of both spins, and are converged to about 5%, except beside narrow peaks and in dips. Those at the Fermi level are averaged over about 0.1 eV, so beside a steep edge they take in its tail.", "The rest of the states lies in shells that aren't named, such as most elements' outer s, or in no orbital, as between the atoms. Most metals' empty p shells aren't projected on, so their neighbours' counts and shares take in part of that weight.", "The empty d shells of Sr and Ca are projected on for the shares, and not for the counts.", "The d shells of Sr and Ca are wide enough to take in part of the neighbours' states, so their weight at the Fermi level can be too high.", "These states are calculated without spin–orbit coupling, which would split Pt 5d."], "caution": "The crystal's structure or ground state is in some doubt; see the notes after the results.", "values": {"filled_shells": {"Pt 5d": {"electrons_per_atom": 9.6, "centre_eV": -3.35, "lower_mark_eV": -3.4, "upper_mark_eV": -3.3}}, "states_at_the_fermi_level_per_eV_per_atom": 0.57, "mean_states_per_eV_per_atom_in_ranges_from_the_fermi_level": {"−1.5 to 0 eV": 0.68, "−0.3 to 0 eV": 0.75, "0 to 0.3 eV": 0.82, "0 to 1.5 eV": 1.32}, "shares_at_the_fermi_level_percent": {"Ca 3d": 40, "Sr 4d": 27, "Pt 5d": 1, "the rest": 32}, "states_at_the_fermi_level_per_eV_per_atom_of_its_element": {"Sr 4d": 0.69, "Ca 3d": 0.34, "Pt 5d": 0.031}}, "structure": {"cell": {"a": 11.456}, "sites": [["Sr", "8c", 0.25, 0.25, 0.25], ["Ca", "24e", 0.2465, 0, 0], ["Pt", "4a", 0, 0, 0]], "relaxed_in": "r²SCAN", "starting_structure": "a calculated one from the Alexandria database"}, "ground_state": {"method": "r²SCAN", "program": "our DFT code", "energy_above_hull_meV_per_atom": 11, "magnetic_order": "ferromagnetic"}, "notes_on_the_results": {"notes": ["Within 1.5 eV of the Fermi level the density of states, per eV and atom and averaged over about 0.1 eV, is highest (2.47) at +1.40 eV. Within 1.5 eV of the Fermi level it is lowest (0.47) at the lower end of that range.", "The remaining notes are on the crystal's structure and ground state.", "DFT often gives a metal weak moments that the real one lacks, so this one's may not be real."]}, "run_times": {"this_property": ["Our DFT code, r²SCAN single point with density of states, 2 runs (9 atoms, 6×6×6 k-mesh, 10×10×10 k-mesh for the density of states, spin-polarised): 38 to 42 s each on 16 vCPUs.", "Of these, the runs added for the analysis of the shells (methods run: r²SCAN) used 11 vCPU-minutes.", "Of these, the runs added for the analysis of the Fermi level (methods run: r²SCAN) used 10 vCPU-minutes.", "A calculation may also rest on runs that weren't added for it."]}}